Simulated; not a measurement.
{"formula": "Cs4KNaSb2", "space_group": "P-6m2", "property": "band gap", "method": {"name": "HSE06, without phonons or spin–orbit coupling, but for the values that name the coupling", "program": "dft", "known_error": "In our tests on 27 semiconductors to which it gave under 1 eV, HSE06 missed the measured gap by 0.2 eV on average."}, "notes": ["The change that spin–orbit coupling makes to the gap is from HSE06 made self-consistent with it.", "In our tests on 16 gaps under 4 eV, HSE06 with the coupling was 0.2 eV narrower than measured on average, and it can be 1 eV narrower in an ionic crystal."], "structure": {"cell": {"a": 5.997, "c": 12.056}, "sites": [["Cs", "2g", 0, 0, 0.3358], ["Cs", "2h", "1/3", "2/3", 0.1654], ["K", "1e", "2/3", "1/3", 0], ["Na", "1f", "2/3", "1/3", 0.5], ["Sb", "1a", 0, 0, 0], ["Sb", "1d", "1/3", "2/3", 0.5]], "relaxed_in": "r²SCAN+rVV10", "starting_structure": "a calculated one from the Open Quantum Materials Database"}, "values": {"band_gap_eV": 0.82, "gap_type": "indirect", "valence_top_at": "M", "conduction_bottom_at": "Γ", "least_direct_gap_eV": 0.96, "least_direct_gap_at": "Γ", "band_gap_with_spin_orbit_eV": 0.75, "least_direct_gap_with_spin_orbit_eV": 0.79}, "ground_state": {"method": "r²SCAN+rVV10", "program": "dft", "energy_above_hull_meV_per_atom": 20, "band_gap_eV": 0.57, "band_gap_with_spin_orbit_eV": 0.52, "magnetic_order": "none"}, "run_times": {"this_property": ["HSE06 single point with band energies, 2 runs (8 atoms): 19 s (18 k-points, bands at 1 k-point) and 28 s (75 k-points, bands at 5 k-points) on 16 vCPUs.", "HSE06+SOC single point with band energies (8 atoms, 18 k-points, bands at 1 k-point): 52 s on 16 vCPUs (AMD EPYC).", "Together these used 26 vCPU-minutes."]}}